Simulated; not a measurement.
{"formula": "Ra5GeBr5", "space_group": "C2/m", "property": "relaxed structure and formation energy", "method": {"name": "r²SCAN+rVV10", "program": "dft", "known_error": "On compounds with a large volume per atom in our tests, it missed measured formation enthalpies by 0.06 eV per atom and volumes by 1.7% on average."}, "notes": ["A learned potential took the relaxation's first steps, and DFT finished it. No distortion of lower symmetry was looked for, except any that an order of spins or orbitals brings, so the crystal may be unstable against one.", "The values with spin–orbit coupling rest on a further run, with no atom moved. All the others leave it out.", "The hull is built from a list of measured and predicted phases of these elements, in the same method. Most of those were relaxed by a learned potential and then loosely by DFT, which in a few left the potential's cell as it was.", "The states at the Fermi level are averaged over about 0.1 eV.", "A label such as Ra1 counts that element's sites, in the structure's order.", "The formation energy is relative to bcc Ra, diamond Ge and solid Br₂.", "Our list of phases has no other structure of this formula, so none was compared.", "Nearly all the compounds of Ra from which the hull is built are copies of like elements' compounds, so a missing competing phase is likelier than usual.", "Radium has no stable isotope, so this crystal is radioactive."], "values": {"formation_energy_eV_per_atom": -1.777, "energy_above_hull_meV_per_atom": 71, "cohesive_energy_eV_per_atom": 3.58, "band_gap_eV": 0.0, "states_at_fermi_level_per_eV_per_atom": 0.35, "unenhanced_sommerfeld_coefficient_mJ_per_K2_per_mol_of_atoms": 0.83, "density_g_per_cm3": 5.5, "volume_Å3_per_atom": 43.99, "magnetic_order": "none", "formation_energy_with_spin_orbit_eV_per_atom": -1.772, "band_gap_with_spin_orbit_eV": 0.0, "states_at_fermi_level_with_spin_orbit_per_eV_per_atom": 0.35, "dimensions_of_bonding": 3, "is_polar": false, "nearest_neighbours_Å": {"Ra–Ge": 3.29, "Ra–Br": 3.38}, "neighbours": {"Ra1": "2 Ge at 3.42 Å and 4 Br (2 at 3.50 and 2 at 3.51 Å)", "Ra2 and Ra3": "1 Ge at 3.29 Å and 5 Br at 3.38 to 3.56 Å", "Ge": "6 Ra (4 at 3.29 and 2 at 3.42 Å) [octahedron]", "Br1": "4 Ra (2 at 3.38 and 2 at 3.40 Å)", "Br2": "5 Ra (2 at 3.42, 2 at 3.51 and 1 at 3.56 Å)", "Br3": "5 Ra at 3.42 to 3.50 Å"}, "lowest_mixture_of_other_formulas": [{"formula": "RaBr2", "space_group": "Pnma", "share_of_atoms": 0.682, "formation_energy_eV_per_atom": -2.511, "structure_is_by_analogy": true}, {"formula": "Ra2Ge", "space_group": "Pnma", "share_of_atoms": 0.273, "formation_energy_eV_per_atom": -0.5, "structure_is_by_analogy": true}, {"formula": "Ra", "share_of_atoms": 0.045}], "energy_above_that_mixture_meV_per_atom": 71}, "structure": {"cell": {"a": 15.395, "b": 6.832, "c": 9.7, "beta": 108.44}, "sites": [["Ra", "2a", 0, 0, 0], ["Ra", "4i", 0.3433, 0, 0.6783], ["Ra", "4i", 0.3426, 0, 0.1634], ["Ge", "2b", 0, 0.5, 0], ["Br", "2d", 0, 0.5, 0.5], ["Br", "4i", 0.1717, 0, 0.3388], ["Br", "4i", 0.1698, 0, 0.8307]], "relaxed_in": "r²SCAN+rVV10", "before_relaxation": {"source": "a guess, made by putting other elements into another crystal's structure, with its cell estimated from like compounds, by learned potentials and a fit to DFT's volumes", "space_group": "C2/m", "cell": {"a": 15.705, "b": 6.891, "c": 9.823, "beta": 108.59}, "sites": [["Ra", "2a", 0, 0, 0], ["Ra", "4i", 0.3471, 0, 0.6816], ["Ra", "4i", 0.3487, 0, 0.165], ["Ge", "2b", 0, 0.5, 0], ["Br", "2d", 0, 0.5, 0.5], ["Br", "4i", 0.177, 0, 0.3367], ["Br", "4i", 0.177, 0, 0.8357]]}}, "notes_on_the_results": {"notes": ["Through its 4 Br, Ra1 shares edges with 2 Ra, and corners with 12 Ra (Ra–Br–Ra 86 to 180°). Through its 5 Br, Ra2 shares edges with 5 Ra, and corners with 9 Ra (Ra–Br–Ra 85 to 180°). Through its 5 Br, Ra3 shares edges with 6 Ra, and corners with 7 Ra (Ra–Br–Ra 85 to 180°). That count leaves out Ge.", "The relaxed crystal is itself among the listed phases, one built by analogy with a form of Ba₅GeBr₅.", "No moments survive from a start with parallel spins."]}, "run_times": {"relaxation_and_ground_state": ["The learned potential PET-MAD, first guess at the structure, which DFT may not use (11 atoms): 8 s on 4 vCPUs (AMD EPYC).", "r²SCAN+rVV10 single point, 2 runs (11 atoms): 53 s (36 k-points, light settings) and 3.7 min (30 k-points, spin-polarised) on 4 vCPUs (Intel Xeon).", "r²SCAN+rVV10 single point (11 atoms, 36 k-points, spin-polarised, light settings): 33 s on 16 vCPUs (Intel Xeon).", "r²SCAN+rVV10 relaxation, 2 runs (11 atoms): 2.0 min (200 k-points, 3 steps) and 3.5 min (72 k-points, 9 steps) on 16 vCPUs (Intel Xeon).", "r²SCAN+rVV10 single point with band energies (11 atoms, 108 k-points, bands at 139 k-points): 90 s on 16 vCPUs (Intel Xeon).", "r²SCAN+rVV10 single point with density of states (11 atoms, 36 k-points, 288-point k-mesh for the density of states): 43 s on 16 vCPUs (Intel Xeon).", "r²SCAN+rVV10+SOC single point with density of states (11 atoms, 36 k-points, 288-point k-mesh for the density of states): 5.7 min on 16 vCPUs (Intel Xeon).", "Together these used 4.0 vCPU-hours."]}}